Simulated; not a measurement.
{"formula": "MnSO4", "space_group": "P-1", "property": "Bader charges", "method": {"name": "r²SCAN+U (U = 1.7 eV on Mn), with Bader's analysis of the density", "program": "our DFT code", "known_error": "In our tests on over 100 crystals, our DFT code's and VASP's mean charges of an element differed by 0.01 e in the median, and by about 0.3 e at most, in perchlorates, where our DFT code's match a calculation with all the electrons."}, "notes": ["A Bader charge is not an oxidation state: in a salt it's usually smaller, and in an alloy it also counts how the atoms share the space.", "Our own script averages the atoms' charges, and gives any maximum of the density on a bond between two like atoms of a non-metal or metalloid to those atoms.", "The remaining notes are on the crystal's structure and ground state.", "In our tests on oxides of divalent Mn or Ni, the gap in r²SCAN with a U was mostly too narrow, by up to 1.8 eV.", "r²SCAN+U can choose the wrong magnetic order, or give one to a crystal that really has none."], "caution": "The crystal's structure or ground state is in some doubt; see the notes after the results.", "structure": {"cell": {"a": 4.895, "b": 4.969, "c": 7.617, "alpha": 86.51, "beta": 67.44, "gamma": 68.42}, "sites": [["Mn", "1a", 0, 0, 0], ["Mn", "1h", 0.5, 0.5, 0.5], ["S", "2i", 0.1976, 0.3997, 0.2151], ["O", "2i", -0.0245, 0.3084, 0.3798], ["O", "2i", -0.07, 0.2819, 0.7838], ["O", "2i", 0.2481, 0.256, 0.0372], ["O", "2i", 0.508, 0.3049, 0.2418]], "relaxed_in": "r²SCAN+U (U = 1.7 eV on Mn)", "starting_structure": "a calculated one from the Open Quantum Materials Database"}, "values": {"mean_charges_e": {"Mn": 1.63, "S": 4.08, "O": -1.43}, "mean_basin_volumes_Å3": {"Mn": 12.7, "S": 3.4, "O": 15.4}}, "ground_state": {"method": "r²SCAN+U", "program": "our DFT code", "energy_above_hull_meV_per_atom": 85, "magnetic_order": "ferrimagnetic"}, "notes_on_the_results": {"notes": ["The basins leave out 2% of the cell, where the density is under 0.001 electrons per bohr³.", "The remaining notes are on the crystal's structure and ground state.", "The crystal's relaxation moved far from the starting structure.", "The crystal lies 85 meV per atom above another structure of this formula, a measured one (COD 1538523) in space group Cmcm.", "In rougher runs, whose k-points may differ, another magnetic order lies only 0.2 meV per Mn below the one that is given, and has a gap in r²SCAN+U that is about 0.3 eV wider."]}, "run_times": {"this_property": ["Our DFT code, r²SCAN+U single point with Bader charges (12 atoms, 256 k-points, spin-polarised): 18 s on 16 vCPUs (AMD EPYC)."]}}